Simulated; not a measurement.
{"formula": "Sr2CuCoN2", "space_group": "Pmmm", "property": "magnetic moments under pressure", "method": {"name": "r²SCAN, from cells of slightly less and more volume with the shape and atoms relaxed, at 0 K", "program": "dft", "known_error": "In our tests of r²SCAN on three strongly magnetic metals, the net moment's fall with pressure was within 12% of the measured one in two of them, but three times too small in YFe₂, and in 29 crystals whose d ln m/d ln V was 1 or more, another meta-GGA found no magnetic order in half, and typically differed by a factor of two in the rest."}, "notes": ["The remaining notes are on the crystal's structure and ground state.", "r²SCAN can give a metal moments that are too large, or that the real one lacks, and can choose the wrong order."], "caution": "Some of these results are doubtful; see the notes after them.", "values": {"log_moment_slope_with_log_volume": 0.7, "hydrostatic_bulk_modulus_GPa": 92.1}, "structure": {"cell": {"a": 3.601, "b": 3.752, "c": 7.599}, "sites": [["Sr", "2q", 0, 0, 0.2491], ["Cu", "1f", 0.5, 0.5, 0], ["Co", "1h", 0.5, 0.5, 0.5], ["N", "1b", 0.5, 0, 0], ["N", "1g", 0, 0.5, 0.5]], "relaxed_in": "r²SCAN", "starting_structure": "a calculated one, made by putting other elements into a structure from the Materials Project or the Crystallography Open Database and relaxing it with the learned potential PET-OMat"}, "ground_state": {"method": "r²SCAN", "program": "dft", "energy_above_hull_meV_per_atom": 24, "magnetic_order": "antiferromagnetic"}, "notes_on_the_results": {"notes": ["With 2% less and more volume (steps of 0.02 in ln V), and the shape and atoms relaxed, in the same magnetic order, the pressure changes by +1.92 and −1.76 GPa, which is a bulk modulus of 92.1 GPa. Each 1% of volume changes a by 0.25%, b by 0.30% and c by 0.44%.", "The integral of the spin density's size, which is 0.32 μB per atom, changes by −1.42% when squeezed and by +1.38% when stretched, so d ln m/d ln V is 0.70.", "Its elastic constants didn't settle whether the structure is mechanically stable, and these results are for it with its symmetry kept.", "The remaining notes are on the crystal's structure and ground state.", "The ground state's bands, in r²SCAN, touch or overlap only slightly, and that functional can close a real gap."]}, "run_times": {"this_property": ["r²SCAN relaxation in a fixed cell, 6 runs (12 atoms, 512 k-points, spin-polarised): from 33 s (2 steps) to 47 s (3 steps) on 16 vCPUs (AMD EPYC), summing to 4.0 min."]}}